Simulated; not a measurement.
{"material": "amorphous SiO₂/largely crystalline HfO₂ with an oxide layer of 50% B and 50% Sr", "family": "dipole layers between amorphous silica and largely crystalline hafnia", "design": {"dopant": "B", "codopant": "Sr", "share": 50}, "added_cations_1e14_per_cm2": {"B": 3.63, "Sr": 3.63}, "method": "Learned potentials made this structure. NEP89 quenched the two films, and PET-MAD relaxed them, and then, with every mass set to 25 u, melted the middle of the stack at 5000 K, held it at 3200 K for 4.5 ps, cooled it to 1400 K in 9 ps and then to 100 K, and relaxed it. r²SCAN at 500 eV (PAW, Γ point, dipole correction) then relaxed it for up to 12 steps, towards 0.12 eV/Å. Atoms tagged 0 stayed where the potentials put them, and those tagged 2 moved as one body. The undoped stacks' and crystalline oxides' values were calculated beforehand in the DFT code, with the same PAW files. A threshold shift is the vacuum step of a blank, which is the same stack with a layer of HfO₂, less this stack's.", "check_against_measurements": "This method missed its check: for six elements, differences between mean shifts were 0.32 V off, where 0.25 was allowed and predicting no change gives 0.44. That supports a large change's direction, and not its size. The other quantities are unchecked. No measured shift was compared for B. Measured with Sr alone, in other stacks: the most negative of five caps of unknown dose (Kirsch et al., Applied Physics Letters, 2008), whose shifts were 0.25 to 0.6 V in size (Sivasubramani et al., VLSI Symposium 2007).", "limits": "There is no silicon channel, gate metal or fixed charge, and the layer was put at the interface by hand. The potentials have no explicit long-range electrostatics. PET-MAD's energies favour large dipoles more than r²SCAN's do, so it probably exaggerates differences between layers. The slab's free faces can set its gap. The melt's height is fixed by an assumed volume for each oxide, which the added thickness mostly repeats.", "note": "This is one small glass. Its step scatters from glass to glass by 0.6 to 1.2 V, depending on the layer, so only the mean of many is a prediction. A state's shares are as the DFT code divides it among the atoms, and another division would give other shares.", "zero_of_the_shifts": "The blank only adds HfO₂ to HfO₂, which should shift nothing, yet its vacuum step lies 0.26 ± 0.05 V from that of the stack with no layer, for an unknown cause. So the zero of these shifts is unsure by about that much, and those from the blank were mostly more negative than the measured ones.", "threshold_shift_of_all_cells_V": {"mean": -0.779, "standard_error": 0.09, "cells": 127, "mean_from_the_stack_with_no_layer": -0.516}, "r2SCAN": {"vacuum_step_hafnia_less_silica_eV": 0.66, "slab_gap_eV": 3.236, "highest_filled_state_shares": {"O": 0.95, "Si": 0.0, "Hf": 0.05, "Sr": 0.0, "B": 0.0}, "lowest_empty_state_shares": {"O": 0.67, "Si": 0.24, "Hf": 0.0, "Sr": 0.07, "B": 0.02}, "threshold_shift_V": -1.89, "largest_force_left_eV_per_angstrom": 0.096, "dopants": {"B": {"effective_coordination_number": 2.66, "oxygen_bond_angstrom": 1.341, "share_of_its_oxygens_on_Si": 0.36, "share_of_its_oxygens_on_Hf": 0.55}, "Sr": {"effective_coordination_number": 5.08, "oxygen_bond_angstrom": 2.519, "share_of_its_oxygens_on_Si": 0.33, "share_of_its_oxygens_on_Hf": 0.67}}, "Si_O_Si_bridges": 44, "oxygens_on_one_Si": 8, "O_O_bonds": 0}, "structure_from_the_learned_potentials": {"cell_angstrom": [10.5, 10.5, 29.0], "elements": "O Si O O Si Si O O O O O Si O Si O Si O O Si O O O O Si Si O Si O Si O Si O O O Si Si O O Si O O O Si O Si O Si Si Si O O O Si Si O O O Si O O O O O O O Si O O O O O O O O O Hf Hf O O O O O O O O Hf O O O O O O O Hf O O O O O O Hf Hf O O O O Hf O Hf Hf O O O Hf Hf O O O O Hf O O O Hf O Hf O O O Hf Hf Hf O Hf O Hf O Hf Hf Hf Hf O O Hf O O O Sr O O Sr Sr O B O B O O B O B Sr", "tags": "100000110010011000101101101111001010101110010001001100001110001000001010212211122222122112221212211112211111122111121221112122222222221111221111111111111111111111", "positions_angstrom": [[8.52, 9.367, 9.718], [5.124, 1.172, 6.306], [5.323, 3.706, 8.644], [8.865, 1.651, 6.009], [7.66, 2.62, 6.528], [10.136, 1.412, 6.979], [6.919, 10.298, 11.549], [4.395, 0.191, 10.479], [8.237, 4.099, 6.276], [4.528, 6.225, 8.65], [9.528, 9.533, 12.099], [8.641, 9.618, 8.136], [7.549, 8.554, 5.285], [5.014, 1.133, 14.508], [0.899, 3.913, 10.183], [0.167, 6.698, 8.67], [8.772, 8.165, 7.434], [3.753, 8.69, 9.111], [3.159, 10.163, 9.525], [9.89, 0.076, 7.858], [8.999, 3.879, 10.084], [5.916, 0.091, 15.388], [0.75, 8.021, 7.874], [8.166, 9.29, 11.306], [1.236, 1.007, 11.374], [2.434, 0.303, 8.17], [6.487, 6.946, 11.142], [7.412, 5.713, 10.582], [2.232, 3.826, 11.069], [3.406, 4.244, 10.032], [5.025, 7.752, 8.695], [9.002, 6.321, 5.466], [6.137, 2.003, 10.429], [10.246, 2.674, 8.008], [10.375, 9.883, 13.474], [6.013, 2.256, 8.841], [0.783, 0.64, 12.867], [3.163, 4.462, 7.247], [10.25, 2.933, 9.635], [2.344, 2.22, 11.44], [7.622, 7.86, 11.873], [3.552, 1.296, 5.926], [1.809, 5.321, 6.945], [9.223, 6.528, 14.521], [9.44, 5.14, 6.494], [1.423, 5.681, 8.498], [2.34, 0.419, 6.56], [8.984, 5.39, 10.683], [8.935, 7.883, 5.826], [7.305, 10.165, 7.412], [1.934, 10.188, 10.624], [5.535, 8.541, 20.067], [4.047, 4.688, 8.639], [1.264, 8.144, 6.325], [5.156, 1.198, 7.944], [0.493, 4.634, 6.224], [6.11, 7.888, 9.852], [5.648, 0.752, 11.359], [10.475, 1.535, 10.442], [9.471, 5.82, 7.972], [0.996, 1.225, 6.155], [10.416, 8.448, 5.421], [9.37, 5.326, 12.308], [2.024, 6.709, 6.078], [6.22, 2.295, 5.816], [6.49, 9.203, 6.364], [7.465, 2.416, 8.132], [5.609, 8.139, 7.219], [10.068, 6.587, 10.199], [2.268, 9.375, 6.038], [2.43, 4.834, 12.276], [5.518, 10.246, 5.629], [4.444, 5.063, 23.665], [3.048, 1.519, 19.751], [6.928, 10.312, 21.898], [8.403, 3.312, 23.285], [1.668, 8.693, 18.339], [1.409, 8.46, 16.1], [0.4, 1.545, 20.036], [1.678, 3.309, 21.899], [4.446, 8.561, 23.662], [6.926, 3.313, 21.902], [9.651, 3.321, 21.697], [4.446, 1.562, 23.662], [5.484, 10.303, 17.72], [5.814, 5.063, 22.192], [4.404, 10.314, 21.705], [5.358, 3.548, 17.802], [4.793, 5.347, 15.265], [1.679, 6.809, 21.901], [2.004, 1.557, 23.712], [9.698, 1.564, 23.651], [0.429, 3.321, 18.095], [0.565, 5.06, 22.184], [2.852, 7.484, 14.471], [7.258, 8.564, 23.713], [2.003, 5.057, 23.714], [8.438, 1.381, 19.296], [3.461, 0.685, 14.714], [5.541, 1.59, 20.004], [3.939, 3.782, 16.21], [0.568, 8.558, 22.182], [4.4, 6.814, 21.707], [5.691, 5.096, 20.096], [3.046, 8.645, 19.891], [2.903, 7.108, 18.012], [3.863, 6.889, 16.2], [3.058, 5.058, 19.658], [6.651, 5.128, 18.381], [0.569, 1.558, 22.181], [7.259, 1.561, 23.712], [8.602, 8.748, 18.926], [0.396, 6.857, 18.077], [9.538, 10.31, 19.61], [4.197, 3.165, 19.579], [2.004, 8.56, 23.713], [2.908, 3.15, 17.9], [6.928, 6.812, 21.903], [1.681, 10.31, 21.896], [1.588, 5.062, 18.282], [0.27, 10.293, 18.023], [2.835, 2.954, 14.752], [9.697, 5.065, 23.658], [9.557, 3.137, 19.53], [9.699, 8.561, 23.653], [8.404, 6.81, 23.286], [4.399, 3.318, 21.707], [9.651, 6.813, 21.697], [7.257, 5.062, 23.715], [3.149, 3.308, 23.291], [8.405, 10.311, 23.283], [5.816, 1.562, 22.191], [9.654, 10.313, 21.697], [3.151, 10.308, 23.288], [0.408, 8.581, 20.08], [9.536, 6.998, 19.536], [2.874, 10.282, 18.011], [4.25, 6.973, 19.591], [3.15, 6.808, 23.291], [5.817, 8.563, 22.19], [4.346, 10.294, 19.517], [8.054, 3.702, 18.37], [0.054, 5.073, 19.997], [1.638, 1.461, 18.16], [5.4, 2.595, 15.095], [9.473, 10.03, 14.737], [8.165, 6.341, 18.32], [4.729, 4.23, 13.085], [5.261, 1.264, 12.854], [5.216, 6.458, 11.956], [9.34, 8.317, 16.353], [6.954, 1.704, 17.456], [2.506, 5.235, 16.478], [5.357, 9.795, 16.457], [5.244, 6.45, 17.803], [2.547, 1.664, 15.172], [1.023, 8.671, 13.668], [4.845, 8.613, 16.135], [9.28, 5.986, 13.421], [1.656, 1.405, 16.128], [1.753, 8.252, 14.818], [2.795, 7.222, 12.138]]}, "structure_after_r2SCAN": {"cell_angstrom": [10.5, 10.5, 29.0], "elements": "O Si O O Si Si O O O O O Si O Si O Si O O Si O O O O Si Si O Si O Si O Si O O O Si Si O O Si O O O Si O Si O Si Si Si O O O Si Si O O O Si O O O O O O O Si O O O O O O O O O Hf Hf O O O O O O O O Hf O O O O O O O Hf O O O O O O Hf Hf O O O O Hf O Hf Hf O O O Hf Hf O O O O Hf O O O Hf O Hf O O O Hf Hf Hf O Hf O Hf O Hf Hf Hf Hf O O Hf O O O Sr O O Sr Sr O B O B O O B O B Sr", "tags": "100000110010011000101101101111001010101110010001001100001110001000001010212211122222122112221212211112211111122111121221112122222222221111221111111111111111111111", "positions_angstrom": [[8.502, 9.369, 9.704], [5.124, 1.172, 6.306], [5.323, 3.706, 8.644], [8.865, 1.651, 6.009], [7.66, 2.62, 6.528], [10.136, 1.412, 6.979], [6.863, 10.255, 11.518], [4.396, 0.234, 10.411], [8.237, 4.099, 6.276], [4.528, 6.225, 8.65], [9.51, 9.621, 12.024], [8.641, 9.618, 8.136], [7.549, 8.554, 5.285], [5.07, 1.194, 14.388], [0.875, 3.937, 10.17], [0.167, 6.698, 8.67], [8.772, 8.165, 7.434], [3.753, 8.69, 9.111], [3.154, 10.163, 9.52], [9.89, 0.076, 7.858], [8.98, 3.876, 10.06], [6.043, 0.151, 15.154], [0.75, 8.021, 7.874], [8.147, 9.299, 11.292], [1.238, 1.027, 11.352], [2.434, 0.303, 8.17], [6.497, 6.964, 11.102], [7.414, 5.731, 10.531], [2.21, 3.848, 11.056], [3.392, 4.227, 10.01], [5.025, 7.752, 8.695], [9.002, 6.321, 5.466], [6.193, 1.998, 10.405], [10.246, 2.674, 8.008], [10.348, 9.942, 13.413], [6.013, 2.256, 8.841], [0.777, 0.698, 12.843], [3.163, 4.462, 7.247], [10.24, 2.938, 9.633], [2.34, 2.241, 11.391], [7.633, 7.859, 11.856], [3.552, 1.296, 5.926], [1.809, 5.321, 6.945], [9.198, 6.523, 14.467], [9.44, 5.14, 6.494], [1.423, 5.681, 8.498], [2.34, 0.419, 6.56], [8.977, 5.385, 10.665], [8.935, 7.883, 5.826], [7.305, 10.165, 7.412], [1.936, 10.201, 10.615], [5.607, 8.654, 19.794], [4.047, 4.688, 8.639], [1.264, 8.144, 6.325], [5.156, 1.198, 7.944], [0.493, 4.634, 6.224], [6.141, 7.913, 9.811], [5.648, 0.76, 11.304], [10.475, 1.539, 10.416], [9.471, 5.82, 7.972], [0.996, 1.225, 6.155], [10.416, 8.448, 5.421], [9.347, 5.279, 12.283], [2.024, 6.709, 6.078], [6.22, 2.295, 5.816], [6.49, 9.203, 6.364], [7.465, 2.416, 8.132], [5.609, 8.139, 7.219], [10.062, 6.591, 10.189], [2.268, 9.375, 6.038], [2.418, 4.883, 12.225], [5.518, 10.246, 5.629], [4.519, 5.181, 23.402], [3.108, 1.634, 19.515], [7.004, 10.43, 21.635], [8.479, 3.431, 23.022], [1.728, 8.815, 18.085], [1.327, 8.632, 15.926], [0.469, 1.67, 19.77], [1.754, 3.427, 21.636], [4.522, 8.679, 23.399], [7.001, 3.432, 21.639], [9.726, 3.439, 21.434], [4.522, 1.68, 23.399], [5.551, 10.363, 17.466], [5.889, 5.181, 21.929], [4.479, 10.432, 21.442], [5.418, 3.673, 17.557], [4.872, 5.398, 14.995], [1.754, 6.927, 21.638], [2.079, 1.675, 23.449], [9.774, 1.683, 23.388], [0.487, 3.446, 17.83], [0.64, 5.178, 21.921], [2.855, 7.651, 14.366], [7.333, 8.682, 23.45], [2.078, 5.175, 23.451], [8.52, 1.497, 19.033], [3.532, 0.724, 14.623], [5.614, 1.704, 19.713], [3.988, 3.86, 16.003], [0.644, 8.676, 21.919], [4.475, 6.933, 21.444], [5.787, 5.213, 19.832], [3.111, 8.753, 19.634], [2.998, 7.256, 17.719], [4.005, 6.95, 15.973], [3.14, 5.186, 19.378], [6.737, 5.233, 18.128], [0.644, 1.677, 21.918], [7.334, 1.68, 23.449], [8.672, 8.856, 18.674], [0.465, 6.958, 17.83], [9.599, 10.422, 19.367], [4.265, 3.271, 19.336], [2.079, 8.679, 23.45], [2.963, 3.248, 17.659], [7.003, 6.93, 21.64], [1.756, 10.428, 21.633], [1.645, 5.173, 18.034], [0.339, 10.418, 17.791], [2.924, 2.999, 14.507], [9.772, 5.183, 23.395], [9.627, 3.252, 19.274], [9.774, 8.679, 23.39], [8.48, 6.929, 23.023], [4.474, 3.436, 21.444], [9.727, 6.932, 21.434], [7.332, 5.18, 23.452], [3.224, 3.426, 23.028], [8.48, 10.429, 23.02], [5.891, 1.68, 21.928], [9.73, 10.431, 21.434], [3.226, 10.427, 23.026], [0.468, 8.685, 19.817], [9.612, 7.1, 19.3], [2.942, 10.407, 17.755], [4.33, 7.102, 19.335], [3.226, 6.926, 23.028], [5.892, 8.681, 21.927], [4.407, 10.403, 19.267], [8.127, 3.811, 18.113], [0.138, 5.188, 19.733], [1.689, 1.568, 17.936], [5.472, 2.652, 14.952], [9.413, 10.116, 14.641], [8.242, 6.458, 18.064], [4.79, 4.202, 12.915], [5.246, 1.351, 12.737], [5.203, 6.473, 11.863], [9.279, 8.371, 16.244], [7.005, 1.81, 17.255], [2.598, 5.337, 16.23], [5.474, 9.844, 16.212], [5.344, 6.558, 17.544], [2.594, 1.731, 14.977], [0.96, 8.7, 13.524], [5.002, 8.661, 15.841], [9.273, 5.954, 13.387], [1.65, 1.524, 15.884], [1.72, 8.365, 14.686], [2.782, 7.258, 12.099]]}, "run_times": ["melt and quench of 2 cells with the learned potential PET-MAD, 64 runs (162 atoms): 2,868 to 6,389 s each on 4 vCPUs (AMD EPYC).", "r²SCAN relaxation, 128 runs (162 atoms): 114 to 1,656 s each on 16 vCPUs (AMD EPYC, Intel Xeon).", "HSE06 single point, 4 runs (162 atoms): 556 to 766 s each on 16 vCPUs (AMD EPYC, Intel Xeon)."]}